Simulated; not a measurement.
{"formula": "RuRhIn2", "space_group": "P4/mmm", "property": "Bader charges", "method": {"name": "r²SCAN, with Bader's analysis of the density", "program": "our DFT code", "known_error": "In our tests on over 100 crystals, our DFT code's and VASP's mean charges of an element differed by 0.01 e in the median, and by about 0.3 e at most, in perchlorates, where our DFT code's match a calculation with all the electrons."}, "notes": ["A Bader charge is not an oxidation state: in a salt it's usually smaller, and in an alloy it also counts how the atoms share the space.", "Our own script averages the atoms' charges, and gives any maximum of the density on a bond between two like atoms of a non-metal or metalloid to those atoms.", "Electrons between the atoms, as in an electride, count as an atom's unless the density has a maximum there."], "structure": {"cell": {"a": 4.508, "c": 3.227}, "sites": [["Ru", "1a", 0, 0, 0], ["Rh", "1c", 0.5, 0.5, 0], ["In", "2e", 0, 0.5, 0.5]], "relaxed_in": "r²SCAN", "starting_structure": "a calculated one from the Alexandria database"}, "values": {"mean_charges_e": {"Ru": -0.6, "Rh": -0.69, "In": 0.64}, "mean_basin_volumes_Å3": {"Ru": 18.0, "Rh": 17.9, "In": 14.8}}, "ground_state": {"method": "r²SCAN", "program": "our DFT code", "energy_above_hull_meV_per_atom": 56, "magnetic_order": "none"}, "run_times": {"this_property": ["Our DFT code, r²SCAN single point with Bader charges (4 atoms, 3,146 k-points): 10 s on 4 vCPUs (AMD EPYC)."]}}